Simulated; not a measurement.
{"formula": "MnAlSiO5", "space_group": "Pnnm", "property": "Raman spectrum", "method": {"name": "harmonic modes at Γ, from force constants by displacements in r²SCAN+U, and Raman tensors by perturbation theory in PBEsol, with Placzek's formula for a powder's areas at 532 nm and 300 K, off resonance", "program": "The DFT code, with our own scripts for the modes, their symmetries and their areas", "known_error": "In our tests on 11 magnets with a gap, ten of them with a U, half of 62 measured Raman lines were met within 1.2%, and nine in ten within 3.8%."}, "notes": ["Strongest means of largest area. Widths aren't calculated, and a narrow line may stand taller.", "At third order the DFT code takes a magnet only in a GGA without a U, whose gap is usually far too narrow, and the response may then be several times too large. So the lines' areas, the permittivity and any longitudinal frequency are unsettled, and nothing that rests on them counts as a value.", "Only a few kinds of bond are examined in naming a mode's motion, so it may also stretch others.", "Scattering by magnons is left out.", "The remaining notes are on the crystal's structure and ground state.", "In our tests on oxides, the gap in r²SCAN with a U missed measured ones by 0.5 eV on average, and was about as often too wide as too narrow.", "r²SCAN+U can choose the wrong magnetic order, or give one to a crystal that really has none."], "caution": "Some of these results are doubtful; see the notes after them.", "structure": {"cell": {"a": 8.027, "b": 8.114, "c": 5.65}, "sites": [["Mn", "4e", 0, 0, 0.2434], ["Al", "4g", 0.1233, 0.3637, 0], ["Si", "4g", 0.2511, 0.7444, 0], ["O", "4g", 0.0736, 0.1388, 0], ["O", "4g", 0.1052, 0.6012, 0], ["O", "4g", 0.4257, 0.6386, 0], ["O", "8h", 0.2489, 0.8557, 0.2382]], "relaxed_in": "r²SCAN+U (U = 1.7 eV on Mn)", "starting_structure": "a calculated one from the Materials Project"}, "values": {"lines_allowed_by_symmetry": 48, "strongest_line_cm-1": null, "strongest_line_percent_of_area": null, "strongest_line_efficiency_1e-9_per_cm_per_sr": null, "total_efficiency_1e-9_per_cm_per_sr": null, "lines": [{"frequency_cm-1": 141, "symmetry": "B2g", "area_percent_of_strongest": null, "kinetic_energy_and_motion": "Mn 91%"}, {"frequency_cm-1": 147, "symmetry": "B3g", "area_percent_of_strongest": null, "kinetic_energy_and_motion": "Mn 98%"}, {"frequency_cm-1": 154, "symmetry": "B3g", "area_percent_of_strongest": null, "kinetic_energy_and_motion": "O 67%, Si 20%"}, {"frequency_cm-1": 168, "symmetry": "B2g", "area_percent_of_strongest": null, "kinetic_energy_and_motion": "O 55%, Al 19%, Si 18%"}, {"frequency_cm-1": 176, "symmetry": "B3g", "area_percent_of_strongest": null, "kinetic_energy_and_motion": "O 78%"}, {"frequency_cm-1": 217, "symmetry": "Ag", "area_percent_of_strongest": null, "kinetic_energy_and_motion": "O 67%, Si 20%"}, {"frequency_cm-1": 240, "symmetry": "B1g", "area_percent_of_strongest": null, "kinetic_energy_and_motion": "O 94%"}, {"frequency_cm-1": 242, "symmetry": "B2g", "area_percent_of_strongest": null, "kinetic_energy_and_motion": "Mn 52%, O 40%"}, {"frequency_cm-1": 249, "symmetry": "B3g", "area_percent_of_strongest": null, "kinetic_energy_and_motion": "Mn 66%, O 31%"}, {"frequency_cm-1": 252, "symmetry": "Ag", "area_percent_of_strongest": null, "kinetic_energy_and_motion": "O 87%"}, {"frequency_cm-1": 257, "symmetry": "B2g", "area_percent_of_strongest": null, "kinetic_energy_and_motion": "O 84%"}, {"frequency_cm-1": 266, "symmetry": "B1g", "area_percent_of_strongest": null, "kinetic_energy_and_motion": "O 80%"}, {"frequency_cm-1": 278, "symmetry": "Ag", "area_percent_of_strongest": null, "kinetic_energy_and_motion": "O 57%, Si 28%"}, {"frequency_cm-1": 299, "symmetry": "B1g", "area_percent_of_strongest": null, "kinetic_energy_and_motion": "O 74%, Si 18%"}, {"frequency_cm-1": 304, "symmetry": "Ag", "area_percent_of_strongest": null, "kinetic_energy_and_motion": "O 71%"}, {"frequency_cm-1": 327, "symmetry": "Ag", "area_percent_of_strongest": null, "kinetic_energy_and_motion": "O 43%, Al 37%, Mn 16%"}, {"frequency_cm-1": 327, "symmetry": "B1g", "area_percent_of_strongest": null, "kinetic_energy_and_motion": "O 45%, Al 43%"}, {"frequency_cm-1": 337, "symmetry": "B1g", "area_percent_of_strongest": null, "kinetic_energy_and_motion": "O 28%, Mn 25%, Al 24%"}, {"frequency_cm-1": 347, "symmetry": "B2g", "area_percent_of_strongest": null, "kinetic_energy_and_motion": "O 65%, Al 20%"}, {"frequency_cm-1": 347, "symmetry": "B3g", "area_percent_of_strongest": null, "kinetic_energy_and_motion": "O 70%, Al 23%"}, {"frequency_cm-1": 382, "symmetry": "B2g", "area_percent_of_strongest": null, "kinetic_energy_and_motion": "O 77%"}, {"frequency_cm-1": 408, "symmetry": "B3g", "area_percent_of_strongest": null, "kinetic_energy_and_motion": "O 76%"}, {"frequency_cm-1": 427, "symmetry": "Ag", "area_percent_of_strongest": null, "kinetic_energy_and_motion": "O 46%, Al 36%, Si 17%"}, {"frequency_cm-1": 449, "symmetry": "B1g", "area_percent_of_strongest": null, "kinetic_energy_and_motion": "Mn 56%, O 23%"}, {"frequency_cm-1": 456, "symmetry": "B1g", "area_percent_of_strongest": null, "kinetic_energy_and_motion": "Al 55%, O 28%, Si 17%"}, {"frequency_cm-1": 480, "symmetry": "B3g", "area_percent_of_strongest": null, "kinetic_energy_and_motion": "O 95%"}, {"frequency_cm-1": 481, "symmetry": "Ag", "area_percent_of_strongest": null, "kinetic_energy_and_motion": "Al 39%, O 30%, Mn 30%"}, {"frequency_cm-1": 484, "symmetry": "B2g", "area_percent_of_strongest": null, "kinetic_energy_and_motion": "O 93%"}, {"frequency_cm-1": 517, "symmetry": "Ag", "area_percent_of_strongest": null, "kinetic_energy_and_motion": "O 77%"}, {"frequency_cm-1": 545, "symmetry": "B1g", "area_percent_of_strongest": null, "kinetic_energy_and_motion": "O 71%"}, {"frequency_cm-1": 566, "symmetry": "Ag", "area_percent_of_strongest": null, "kinetic_energy_and_motion": "O 38%, Si 35%"}, {"frequency_cm-1": 581, "symmetry": "B3g", "area_percent_of_strongest": null, "kinetic_energy_and_motion": "O 74%, Al 16%"}, {"frequency_cm-1": 587, "symmetry": "B2g", "area_percent_of_strongest": null, "kinetic_energy_and_motion": "O 81%"}, {"frequency_cm-1": 590, "symmetry": "B1g", "area_percent_of_strongest": null, "kinetic_energy_and_motion": "O 60%, Al 24%"}, {"frequency_cm-1": 620, "symmetry": "B2g", "area_percent_of_strongest": null, "kinetic_energy_and_motion": "O 41%, Al 37%, Si 19%"}, {"frequency_cm-1": 632, "symmetry": "B3g", "area_percent_of_strongest": null, "kinetic_energy_and_motion": "O 46%, Al 32%, Si 20%"}, {"frequency_cm-1": 657, "symmetry": "Ag", "area_percent_of_strongest": null, "kinetic_energy_and_motion": "O 48%, Si 26%, Al 22%"}, {"frequency_cm-1": 673, "symmetry": "B1g", "area_percent_of_strongest": null, "kinetic_energy_and_motion": "O 75%"}, {"frequency_cm-1": 733, "symmetry": "B1g", "area_percent_of_strongest": null, "kinetic_energy_and_motion": "O 91%"}, {"frequency_cm-1": 740, "symmetry": "Ag", "area_percent_of_strongest": null, "kinetic_energy_and_motion": "O 91%"}, {"frequency_cm-1": 921, "symmetry": "Ag", "area_percent_of_strongest": null, "kinetic_energy_and_motion": "O 89%; stretches Si–O"}, {"frequency_cm-1": 941, "symmetry": "B1g", "area_percent_of_strongest": null, "kinetic_energy_and_motion": "O 95%; stretches Si–O"}, {"frequency_cm-1": 942, "symmetry": "Ag", "area_percent_of_strongest": null, "kinetic_energy_and_motion": "O 79%, Si 20%; stretches Si–O"}, {"frequency_cm-1": 959, "symmetry": "B3g", "area_percent_of_strongest": null, "kinetic_energy_and_motion": "O 62%, Si 37%; stretches Si–O"}, {"frequency_cm-1": 965, "symmetry": "B2g", "area_percent_of_strongest": null, "kinetic_energy_and_motion": "O 61%, Si 39%; stretches Si–O"}, {"frequency_cm-1": 966, "symmetry": "B1g", "area_percent_of_strongest": null, "kinetic_energy_and_motion": "O 68%, Si 31%; stretches Si–O"}, {"frequency_cm-1": 971, "symmetry": "Ag", "area_percent_of_strongest": null, "kinetic_energy_and_motion": "O 77%, Si 23%; stretches Si–O"}, {"frequency_cm-1": 1053, "symmetry": "B1g", "area_percent_of_strongest": null, "kinetic_energy_and_motion": "O 67%, Si 31%; stretches Si–O"}], "optical_modes_by_where_symmetry_allows_them": {"Raman": "14Ag + 14B1g + 10B2g + 10B3g", "infrared": "8B1u + 14B2u + 14B3u", "neither Raman nor infrared": "9Au"}, "mean_electronic_permittivity_in_PBEsol": null}, "ground_state": {"method": "r²SCAN+U", "program": "dft", "energy_above_hull_meV_per_atom": 0, "magnetic_order": "antiferromagnetic"}, "notes_on_the_results": {"notes": ["Those differ slightly, which adds to the error of any difference between the runs, and can by itself fail a check.", "By the unsettled areas, the line of largest area, at 966 cm⁻¹ and of symmetry B1g, has an efficiency of 4163 × 10⁻⁹ per cm and steradian, and 26% of the area of all the lines. Together, they have 16212 × 10⁻⁹ per cm and steradian.", "In the vibration at 966 cm⁻¹, with the largest move of an atom taken as 0.1 Å, the first-order changes of length include −0.15 to +0.15 Å for Si–O (1.62 to 1.65 Å long, and changing most at 1.64), −0.03 to +0.03 Å for Al–O (1.80 to 1.93 Å long, and changing most at 1.87) and −0.06 to +0.06 Å for Mn–O (1.87 to 1.93 Å long, and changing most at 1.93).", "For the three strongest lines by the unsettled areas, the sites with at least 15% of the kinetic energy are: O3 (56%) and Si (31%) in the B1g line at 966 cm⁻¹; O4 (43%) and O3 (19%) in the B1g line at 673 cm⁻¹; O1 (83%) in the B1g line at 733 cm⁻¹. An element's sites are numbered in the structure's order.", "With a least direct gap of only 1.48 eV in PBEsol, the Raman strengths are rough, and in our test a gap of 1.2 eV gave ZnO the wrong strongest line. They grow fast as a gap narrows, so any error in the gap shows in them, and a laser of 2.33 eV that is near the real gap, or above it, gives other strengths, by resonance.", "A separate calculation of its harmonic spectrum, by frozen waves, found no imaginary mode at its own wavevectors."]}, "run_times": {"this_property": ["r²SCAN+U finite-difference Γ-point phonons with their ground state (32 atoms, 48 k-points, spin-polarised): 18 min on 16 vCPUs (Intel Xeon).", "PBEsol single point (32 atoms, 24 k-points, spin-polarised): 25 s on 4 vCPUs (Intel Xeon).", "PBEsol DFPT Raman tensors and χ⁽²⁾ with their ground state (32 atoms, 36 k-points, 96-point k-mesh for the field's response in a reduced basis, spin-polarised): 31 min on 16 vCPUs (Intel Xeon).", "PBEsol single point (32 atoms, 24 k-points, spin-polarised): 63 s on 4 vCPUs (Intel Xeon).", "PBEsol single point (32 atoms, 120 k-points, spin-polarised): 57 s on 16 vCPUs (Intel Xeon).", "PBEsol single point with band energies, 3 runs (32 atoms, 120 k-points, spin-polarised): from 58 s (bands at 7 k-points) to 2.8 min (bands at 55 k-points) on 16 vCPUs (Intel Xeon), summing to 5.4 min.", "Together these used 15 vCPU-hours."]}}